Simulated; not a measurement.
{"formula": "Sc5NiPt4", "space_group": "P4/mmm", "property": "electric field gradients and quadrupole couplings", "method": {"name": "r²SCAN", "program": "our DFT code", "known_error": "These runs use's own PAW data, which differ from the ground state's."}, "notes": ["The gradients are for atoms at rest. Vzz is the tensor's principal value of largest size. A coupling is the size of eQVzz/h, for the isotope's tabulated quadrupole moment Q (Stone, IAEA, INDC(NDS)-0833, 2021). A site's number counts its element's sites in the structure's order.", "Spin–orbit coupling is left out, which can move the gradients at and beside Pt. In our tests it moved some heavy elements' by next to nothing, and Bi's in Bi₂Se₃ by over half."], "caution": "Some of these results are doubtful; see the notes after them.", "structure": {"cell": {"a": 3.265, "c": 16.247}, "sites": [["Sc", "1a", 0, 0, 0], ["Sc", "2g", 0, 0, 0.2035], ["Sc", "2g", 0, 0, 0.4055], ["Ni", "1d", 0.5, 0.5, 0.5], ["Pt", "2h", 0.5, 0.5, 0.102], ["Pt", "2h", 0.5, 0.5, 0.3049]], "relaxed_in": "r²SCAN", "starting_structure": "a calculated one from the Alexandria database"}, "values": {"sites": {"Sc1": {"Vzz_1e21_V_per_m2": -0.1, "asymmetry": 0.0, "isotope": "45Sc", "quadrupole_coupling_size_MHz": 0.518, "highest_NQR_line_MHz": 0.111}, "Sc2": {"Vzz_1e21_V_per_m2": 0.04, "asymmetry": 0.0, "isotope": "45Sc", "quadrupole_coupling_size_MHz": 0.232, "highest_NQR_line_MHz": 0.05}, "Sc3": {"Vzz_1e21_V_per_m2": 0.29, "asymmetry": 0.0, "isotope": "45Sc", "quadrupole_coupling_size_MHz": 1.56, "highest_NQR_line_MHz": 0.334}, "Ni": {"Vzz_1e21_V_per_m2": 0.19, "asymmetry": 0.0, "isotope": "61Ni", "quadrupole_coupling_size_MHz": 0.739, "highest_NQR_line_MHz": 0.37}, "Pt1": {"Vzz_1e21_V_per_m2": 0.13, "asymmetry": 0.0, "Vzz_axis": "along c"}, "Pt2": {"Vzz_1e21_V_per_m2": -2.45, "asymmetry": 0.0, "Vzz_axis": "along c"}}}, "ground_state": {"method": "r²SCAN", "program": "our DFT code", "energy_above_hull_meV_per_atom": 18, "magnetic_order": "none"}, "notes_on_the_results": {"notes": ["By Löwdin's projections in our DFT code, Pt1's d orbitals hold 9.05 electrons, and dxy + dx²−y² − (dxz + dyz)/2 − dz² is 0.00, with z along the axis of Vzz; Pt2's d orbitals hold 9.05 electrons, and dxy + dx²−y² − (dxz + dyz)/2 − dz² is +0.01, with z along the axis of Vzz. These counts move charge from anions to cations, so they compare only between sites with like neighbours, and to about 0.03 electron. A positive imbalance makes Vzz more positive, but uneven p orbitals, which aren't counted, often outweigh it.", "The gradient at Pt1 and Pt2 is what is left of large parts that cancel.", "The gradient at Ni is less sure than the known error says. In our repeats of gradients over 0.3 × 10²¹ V/m² that passed our other checks, our DFT code's and VASP's sizes differed by over a quarter at 17 of 48 sites of Ni, against 4% of the sites of most other elements.", "At Sc1, Sc2, Sc3 and Ni, a coarser mesh of k-points may change the gradient by up to a quarter, or by 0.04 × 10²¹ V/m² where it is small.", "We haven't compared a gradient at Pt1 and Pt2 with measurement, so the known error doesn't cover it."]}, "run_times": {"this_property": ["Our DFT code, r²SCAN single point with electric field gradients (10 atoms, 2,352 k-points): 2.4 min on 4 vCPUs (Intel Xeon).", "Our DFT code, r²SCAN single point with electric field gradients on a coarser k-mesh as a check (10 atoms, 1,176 k-points): 86 s on 4 vCPUs (Intel Xeon).", "Our DFT code, r²SCAN single point (10 atoms, 484 k-points): 27 s on 4 vCPUs (AMD EPYC).", "Together these used 17 vCPU-minutes."]}}